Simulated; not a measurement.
{"formula": "TlPuSn2Cl8", "space_group": "P-1", "property": "band gap", "method": {"name": "HSE06, without phonons or spin–orbit coupling", "program": "dft", "known_error": "We have no test on such magnets, and in our tests on four magnetic dioxides of actinides HSE06 missed the measured gap by 0.3 eV on average."}, "notes": ["The least direct gap is taken within one spin.", "Spin–orbit coupling, which is left out, splits a partly filled f shell, and may change this gap markedly.", "Coordinates of k are in the reciprocal axes of the conventional cell.", "The remaining notes are on the crystal's structure and ground state.", "A partly filled 5f shell has several states in r²SCAN, and a calculation can end in one that is up to 0.1 eV per atom above the lowest, with another gap and another ranking of the magnetic orders.", "r²SCAN puts the filled 5f levels of plutonium too high and the empty ones too low, so the real gap may be much wider than r²SCAN's, as it was by 1.5 to 2 eV in our tests of three dioxides.", "r²SCAN+rVV10 can choose the wrong magnetic order, or give one to a crystal that really has none."], "caution": "The crystal's structure or ground state is in some doubt; see the notes after the results.", "values": {"band_gap_eV": 3.28, "gap_type": "indirect, but nearly direct", "valence_top_at": "zone-boundary point k = (0, 0.5, 0.5)", "conduction_bottom_at": "zone-boundary point k = (0.5, 0.5, 0.5)", "least_direct_gap_eV": 3.31, "least_direct_gap_at": "zone-boundary point k = (0, 0, 0.5)", "band_gap_with_spin_orbit_eV": null}, "structure": {"cell": {"a": 5.967, "b": 6.646, "c": 9.27, "alpha": 84.18, "beta": 86.71, "gamma": 90.38}, "sites": [["Tl", "1a", 0, 0, 0], ["Pu", "1b", 0, 0, 0.5], ["Sn", "2i", 0.5337, 0.5111, 0.2415], ["Cl", "2i", 0.2274, 0.8308, 0.2812], ["Cl", "2i", 0.2611, 0.3443, 0.4626], ["Cl", "2i", 0.2688, 0.8698, 0.7188], ["Cl", "2i", 0.2516, 0.3887, 0.0763]], "relaxed_in": "r²SCAN+rVV10", "starting_structure": "a calculated one from the Alexandria database"}, "ground_state": {"method": "r²SCAN+rVV10", "program": "dft", "energy_above_hull_meV_per_atom": 71, "band_gap_eV": 1.07, "band_gap_with_spin_orbit_eV": 0.89, "magnetic_order": "ferromagnetic", "kind_of_order_is_decided_in_this_method": false}, "notes_on_the_results": {"notes": ["Both edges belong to the majority spin.", "HSE06 with spin–orbit coupling isn't set up here for magnets. The change that the coupling makes in r²SCAN+rVV10 would leave a gap of 3.09 eV, but what it does to this partly filled shell there needn't hold in HSE06.", "The remaining notes are on the crystal's structure and ground state.", "The crystal's relaxation moved far from the starting structure.", "The ground state's moments on plutonium are the spins alone, without the orbital moments that spin–orbit coupling brings. The real moments on plutonium, and their order, may be quite different, or they may vanish.", "The magnetic order is undecided, since the lowest states are too close to rank with confidence.", "The gap depends on the order: in r²SCAN+rVV10 and on the same k-points, another state, with opposed spins and no net moment, has a gap that is 0.06 eV wider."]}, "run_times": {"this_property": ["HSE06 single point with band energies, 2 runs (12 atoms, 24 k-points, bands at 4 k-points, spin-polarised): 5.7 to 8.1 min each on 16 vCPUs (AMD EPYC).", "PBEsol+U single point, 2 runs (12 atoms, 8 k-points, spin-polarised): 21 to 44 s each on 4 vCPUs (Intel Xeon).", "PBEsol+U search for the lowest filling of the orbitals (12 atoms, 8 k-points, spin-polarised, light settings): 60 s on 4 vCPUs (Intel Xeon).", "Together these used 3.8 vCPU-hours."]}}